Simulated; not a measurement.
{"formula": "K3Ge2Nb3O13", "space_group": "P-62m", "property": "electric field gradients and quadrupole couplings", "method": {"name": "r²SCAN", "program": "dft", "known_error": "In our tests on 74 crystals, 83 quadrupole couplings of various elements lay typically 10% from the measured ones, and within 25% four times in five, though small ones can be far off."}, "notes": ["The gradients are for atoms at rest. Vzz is the tensor's principal value of largest size. A coupling is the size of eQVzz/h, for the isotope's tabulated quadrupole moment Q (Stone, IAEA, INDC(NDS)-0833, 2021). A site's number counts its element's sites in the structure's order.", "The remaining notes are on the crystal's structure and ground state.", "In a wide-gap oxide of Ti, V, Nb, Ta, Mo or W, the gap in r²SCAN is typically 0 to 15% below the measured edge of absorption, by our tests."], "caution": "Some of these results are doubtful; see the notes after them.", "values": {"sites": {"K1": {"Vzz_1e21_V_per_m2": -2.52, "asymmetry": 0.67, "isotope": "39K", "quadrupole_coupling_size_MHz": 3.67, "highest_NQR_line_MHz": 1.97}, "K2": {"Vzz_1e21_V_per_m2": 1.28, "asymmetry": 0.01, "isotope": "39K", "quadrupole_coupling_size_MHz": 1.87, "highest_NQR_line_MHz": 0.935}, "Ge": {"Vzz_1e21_V_per_m2": 7.64, "asymmetry": 0.0, "isotope": "73Ge", "quadrupole_coupling_size_MHz": 36.2, "highest_NQR_line_MHz": 6.03}, "Nb": {"Vzz_1e21_V_per_m2": -5.9, "asymmetry": 0.14, "Vzz_axis": "towards a neighbouring O", "isotope": "93Nb", "quadrupole_coupling_size_MHz": 45.7, "highest_NQR_line_MHz": 7.6}, "O1": {"Vzz_1e21_V_per_m2": 13.7, "asymmetry": 0.0, "isotope": "17O", "quadrupole_coupling_size_MHz": 8.45, "highest_NQR_line_MHz": 2.54}, "O2": {"Vzz_1e21_V_per_m2": -1.32, "asymmetry": 0.69, "isotope": "17O", "quadrupole_coupling_size_MHz": 0.814, "highest_NQR_line_MHz": 0.227}, "O3": {"Vzz_1e21_V_per_m2": 0.88, "asymmetry": 0.98, "isotope": "17O", "quadrupole_coupling_size_MHz": 0.546, "highest_NQR_line_MHz": 0.145}, "O4": {"Vzz_1e21_V_per_m2": 1.68, "asymmetry": 0.85, "isotope": "17O", "quadrupole_coupling_size_MHz": 1.04, "highest_NQR_line_MHz": 0.283}, "O5": {"Vzz_1e21_V_per_m2": 9.43, "asymmetry": 0.14, "isotope": "17O", "quadrupole_coupling_size_MHz": 5.84, "highest_NQR_line_MHz": 1.74}}}, "structure": {"cell": {"a": 9.283, "c": 7.752}, "sites": [["K", "3f", 0.3975, 0, 0], ["K", "3g", 0.3924, 0, 0.5], ["Ge", "4h", "1/3", "2/3", 0.2262], ["Nb", "6i", 0.7686, 0, 0.2501], ["O", "2c", "1/3", "2/3", 0], ["O", "3f", 0.7202, 0, 0], ["O", "3g", 0.7945, 0, 0.5], ["O", "6i", 0.1732, 0, 0.2199], ["O", "12l", 0.1771, 0.7033, 0.2914]], "relaxed_in": "r²SCAN", "starting_structure": "a calculated one from the Materials Project"}, "ground_state": {"method": "r²SCAN", "program": "dft", "energy_above_hull_meV_per_atom": 28, "magnetic_order": "none"}, "notes_on_the_results": {"notes": ["Among the atoms of Nb, Vzz lies along 6 different directions.", "By Löwdin's projections, Nb's d orbitals hold 2.99 electrons, and dxy + dx²−y² − (dxz + dyz)/2 − dz² is −0.06, with z along the axis of Vzz. These counts move charge from anions to cations, so they compare only between sites with like neighbours, and to about 0.03 electron. A positive imbalance makes Vzz more positive, but uneven p orbitals, which aren't counted, often outweigh it.", "Where the asymmetry is near 1, Vzz's sign and axis say little."]}, "run_times": {"this_property": ["r²SCAN single point with electric field gradients (42 atoms, 80 k-points): 16 s on 16 vCPUs (AMD EPYC).", "r²SCAN single point (42 atoms, 80 k-points): 30 s on 16 vCPUs (AMD EPYC).", "Together these used 12 vCPU-minutes."]}}